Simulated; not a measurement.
{"step": "RhO* → Rh* + O*", "face": "Rh(211)", "about": "Part of a network of reactions for the thermal atomic layer deposition of Rh on itself. The slab was cut from the crystal at rev-vdW-DF2's lattice (a = 3.811 Å), and is 8.4 Å thick, with its lowest 50% of atoms held. It has (111) terraces three atoms wide, between (100) steps. In rev-vdW-DF2's tests of this slab with Cl, CO and an adatom, a finer k-mesh than the energies' moved an energy of adsorption by up to 0.02 eV (1.3%), a wider cell (where the site was the same) by 0.006 eV (0.4%), and more held layers by 0.03 eV (1.7%), where the percentages are of those energies' mean size. The clean slab has no moment in rev-vdW-DF2, but r²SCAN+rVV10 has a magnetic state that is 2 meV an atom lower, which isn't used.", "method": "Plane-wave PAW DFT in our DFT code. rev-vdW-DF2 made the structures and vibrations, from starts that learned potentials proposed, and r²SCAN+rVV10, optB88-vdW and RPBE are single points on those structures. optB88-vdW is close kin to rev-vdW-DF2, so their agreement shows little, and RPBE has no dispersion, so it binds large fragments too weakly. A star marks what is adsorbed. Each fragment is alone in its cell on a clean face, where a film that grows is crowded and rough. Energies are electronic, with no zero-point energy unless they say so. The slab is Rh72, with its lowest 36 atoms held, in a cell of 1.07 nm² by 22.5 Å, with a dipole correction. Its k-mesh is 2×2 shifted for structures and 3×3 for energies, which are extrapolated from a Gaussian smearing of 0.2 eV. Each energy had a search for lower electronic states. rev-vdW-DF2's also tested for a magnet, and the other methods have spin only where it found one. Wavenumbers are with the slab held still, so by the reduced mass the stretch of a bond to one of its atoms is too low, by up to about half where that atom is much the lighter. Reactants and products are each at their lowest found, and apart, from runs that aren't among those timed here. Atoms count as bonded within 1.22 times the sum of their covalent radii plus 0.1 Å, and hollows of different stacking aren't told apart.", "search": "The learned potential PET-MAD began 18 scans and 40 guesses with the bonds half made, and refined the lowest, which it also tried at 24 other places. Another learned potential climbed from 32 copies of the lowest tops. DFT tried 3 of the lowest paths, and a lower one may exist. Moves between sites and conformers are taken to be faster than the step. One calculator jumped between all these structures, which is the likely cause of any warning on its trajectory's energy.", "known_errors": ["Against 15 barriers of small molecules on Ru, Rh, Ir and NiAl, derived from measurements (three are those of functionals that match molecular beams, one of them RPBE), the mean absolute error was 0.41 eV (46% of the mean size) in rev-vdW-DF2, 0.50 (55%) in r²SCAN+rVV10, 0.35 (39%) in optB88-vdW and 0.16 (18%) in RPBE. On average rev-vdW-DF2 put the 7 from the gas 0.56 eV (77%) too low, the 5 splittings on the surface 0.29 eV (31%) too low and the 3 recombinations 0.28 eV (22%) too high. In rev-vdW-DF2, 29 differences between them of over 0.2 eV (0.87 on average) were 58% off, and 86% had the right sign. So rev-vdW-DF2 missed our pass mark (0.2 eV and 25%, with differences under 50% off and 85% right in sign). RPBE met it. Trends between faces are barely tested. No measured case had a halogen, a precursor or a large ligand, or was on Mo or a silicide.", "In all 26 whole reactions that were checked against tabulated enthalpies (of metal halides, carbonyls and RuO₄), all four methods put the way from the gaseous precursor to the film too far uphill, by a mean 1.6 to 1.9 eV a molecule (47% to 57% of the mean size). Their spread doesn't show this error, and how it's shared among the steps is unknown.", "A random 162 steps were searched again on PET-MAD alone, about three times as hard and from another seed. In rev-vdW-DF2 its top was over 0.1 eV lower (about 14% of a typical barrier) in 24, and that much higher in 11. Only 10 of the lower ones were converged saddles that lead to the products, and those were at most 0.5 eV lower.", "As a test of the program alone, VASP made r²SCAN+rVV10 single points on the same structures for 1099 steps of smaller fragments without spin. Its barriers differed from our DFT code's by a mean 0.004 eV (0.6% of their mean size), and by at most 0.03."], "outcome": "The top is a saddle that was converged on DFT's forces, with a negative curvature along its mode. DFT relaxations from its two sides gave the structures before and after it. Those could stop at 0.05 eV/Å, so either may be a shelf and no true minimum.", "top_above_the_reactants_eV": {"rev-vdW-DF2": 0.64, "r²SCAN+rVV10": 0.69, "optB88-vdW": 0.62, "RPBE": 0.63, "range": "0.07 eV, 11% of their mean size (0.07 eV without RPBE)"}, "reaction_energy_eV": {"rev-vdW-DF2": 0.17, "r²SCAN+rVV10": 0.21, "optB88-vdW": 0.14, "RPBE": 0.08, "range": "0.13 eV, 87% of their mean size (0.07 eV without RPBE)", "signs": "agree"}, "rates": {"about": "By transition-state theory, at kT/h over the highest in free energy of the top and the two sides, with no tunnelling, diffusion or count of equivalent paths. Where two fragments meet, a constant is per site, and is to be multiplied by both coverages. The adsorbate's atoms vibrate harmonically on a rigid slab, with imaginary modes and those under 50 cm⁻¹ raised to that, which understates the entropy of what is loosely bound.", "°C": [200, 300, 400], "forward": {"rev-vdW-DF2_zero_point_change_to_the_top_eV": -0.02, "rev-vdW-DF2_prefactor_over_the_top_at_300_°C_per_s": "6.5e+12", "log10_rate_constant_per_s": {"rev-vdW-DF2": [6.1, 7.3, 8.1], "r²SCAN+rVV10": [5.6, 6.9, 7.8], "optB88-vdW": [6.4, 7.5, 8.3], "RPBE": [6.3, 7.5, 8.3], "range": [0.8, 0.6, 0.5], "range_without_RPBE": [0.8, 0.6, 0.5]}}, "backward": {"rev-vdW-DF2_zero_point_change_to_the_top_eV": -0.01, "rev-vdW-DF2_prefactor_over_the_top_at_300_°C_per_s": "3.4e+12", "log10_rate_constant_per_s": {"rev-vdW-DF2": [7.6, 8.4, 9.1], "r²SCAN+rVV10": [7.5, 8.4, 9.0], "optB88-vdW": [7.5, 8.4, 9.0], "RPBE": [6.9, 7.9, 8.6], "range": [0.7, 0.5, 0.5], "range_without_RPBE": [0.1, 0.0, 0.1]}}}, "in_rev-vdW-DF2": {"apart": {"RhO*": "Rh to 5 Rh; O to 2 Rh", "Rh*": "Rh to 5 Rh", "O*": "O to 2 Rh"}, "along_the_path": {"before": {"eV_against_the_top_on_the_structures_mesh": -0.62, "parting_Rh1–O2_Å": 2.0, "bonded": "Rh to 5 Rh; O to 2 Rh"}, "top": {"eV_against_the_top_on_the_structures_mesh": 0.0, "parting_Rh1–O2_Å": 2.82, "bonded": "Rh to 5 Rh; O to 2 Rh"}, "after": {"eV_against_the_top_on_the_structures_mesh": -0.2, "parting_Rh1–O2_Å": 3.23, "bonded": "Rh to 5 Rh; O to 3 Rh"}}, "at_the_top": {"bonds_to_the_slab_Å": {"Rh1–Rh(s)": [2.53, 2.53, 2.61, 2.65, 2.65], "O2–Rh(s)": [1.94, 1.94]}, "bader_charge_e": -0.69, "bader_charges_e": {"Rh1": 0.06, "O2": -0.75}, "work_function_eV": {"clean": 5.15, "with_it": 5.24}, "d_band_centre_of_the_bonded_atoms_when_clean_eV": -1.76, "largest_move_of_a_slab_atom_Å": 0.12, "wavenumbers_cm-1": "194i 122 124 177 387 506", "structure_Å": "Rh1 0.00 0.00 0.73; O2 -1.75 -2.14 1.28; Rh(s) 1.09 -0.85 -1.39; Rh(s) -1.05 0.90 -1.39; Rh(s) 1.40 1.71 -0.66; Rh(s) -2.45 -0.79 0.08; Rh(s) -0.28 -2.56 0.08"}}, "run_times": ["a search for a fragment's poses with the learned potential PET-MAD (74 atoms): 106 s on 16 vCPUs (AMD EPYC).", "a search for a step's saddles with the learned potential PET-MAD (74 atoms): 323 s on 16 vCPUs (AMD EPYC).", "rev-vdW-DF2 search for a saddle and its ends in our DFT code, with the learned potential PET-MAD choosing the steps, 2 runs (74 atoms): 471 to 904 s each on 16 vCPUs (AMD EPYC, Intel Xeon).", "rev-vdW-DF2 relaxation of a slab in our DFT code (72 atoms): 34 s on 16 vCPUs (AMD EPYC).", "rev-vdW-DF2 single point on a slab in our DFT code, with a search for lower electronic states, 3 runs (72 to 74 atoms): 15 to 388 s each on 16 vCPUs (AMD EPYC, Intel Xeon).", "r²SCAN+rVV10 single point on a slab in our DFT code, with a search for lower electronic states, 2 runs (72 to 74 atoms): 125 to 139 s each on 16 vCPUs (AMD EPYC).", "optB88-vdW single point on a slab in our DFT code, with a search for lower electronic states, 2 runs (72 to 74 atoms): 33 to 99 s each on 16 vCPUs (AMD EPYC, Intel Xeon).", "RPBE single point on a slab in our DFT code, with a search for lower electronic states, 2 runs (72 to 74 atoms): 38 to 130 s each on 16 vCPUs (AMD EPYC, Intel Xeon).", "searches for saddles and their ends with a learned potential, and not DFT (74 atoms): 16 s on one shared H100.", "rev-vdW-DF2 force constants of an adsorbate by finite differences in our DFT code (74 atoms): 318 s on 16 vCPUs (Intel Xeon)."]}